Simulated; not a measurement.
{"formula": "AuInTe2", "space_group": "I-42m", "property": "second-order optical susceptibility", "method": {"name": "r²SCAN perturbation theory to third order, for the electrons at low frequency with the ions held, on the structure from r²SCAN+rVV10", "program": "The DFT code, with our own scripts for the figures over directions", "known_error": "In our tests on CdTe, ZnGeP₂, GaAs and ZnO, whose gaps in r²SCAN are under 1.5 eV, the largest entries were 1.2, 1.2, 1.35 and 3.2 times those measured with infrared light (ZnO's by Zu et al., arXiv:2304.14532), and a smaller entry was far rougher."}, "notes": ["The response has local fields but no excitons, and keeps r²SCAN's own gap, which is about 1.4 eV on its k-mesh, though a mesh can miss the band edges.", "d is half of χ⁽²⁾, in Voigt's notation with x, y and z along a, b and c. Symmetry, and Kleinman's at low frequency, gives the entries that aren't listed, and all change sign in the inverted crystal.", "A powder's d is Kurtz and Perry's root mean square over orientations, which ignores phase matching. The largest d is a size, without its sign.", "Miller's ratio is the powder's d over the cube of the mean linear susceptibility.", "The values leave out spin–orbit coupling.", "The remaining notes are on the crystal's structure and ground state.", "The gap in r²SCAN+rVV10 is typically 20 to 30% too narrow, by our tests."], "structure": {"cell": {"a": 6.231, "c": 13.747}, "sites": [["Au", "4e", 0, 0, 0.1033], ["In", "4d", 0, 0.5, 0.25], ["Te", "8i", 0.2084, 0.2084, 0.3784]], "relaxed_in": "r²SCAN+rVV10", "starting_structure": "a calculated one from the Open Quantum Materials Database"}, "values": {"powder_d_pm_per_V": 53.4, "largest_d_with_pump_and_harmonic_polarised_alike_pm_per_V": 73.0, "light_polarised_for_that_d": "at θ = 55° from z and φ = 45° from x", "d_pm_per_V": {"d14": -63.2}, "refractive_indices_for_light_polarised": {"across c": 2.995, "along c": 2.799}, "miller_ratio_pm_per_V": 0.122}, "measured": ["Measured on AuInTe2 (amorphous): refractive index 3.8 (film, at 650 nm).", "Measured on AuInTe2 (chalcopyrite, I-42d): refractive index 3.3 (film, at 650 nm)."], "ground_state": {"method": "r²SCAN+rVV10", "program": "dft", "energy_above_hull_meV_per_atom": 8, "magnetic_order": "none"}, "run_times": {"this_property": ["r²SCAN DFPT Raman tensors and χ⁽²⁾ with their ground state (8 atoms, 4×4×4 k-mesh, 9×9×9 k-mesh for the density and further k-points of its own for the field's response): 5.8 min on 16 vCPUs (AMD EPYC)."]}}